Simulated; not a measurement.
{"series": "Core levels of the products of the adsorption of Hacac on monoclinic HfO₂(-111)", "what_changes": "how the surface is ended", "about": "These values are gathered from the members' own records, and the series may have further members that aren't given here. A pair of members is compared in the methods that have both. The methods disagree on it if two put it in opposite orders, each by more than any stated margin, and it's otherwise too close to tell if one is within that margin. Signs are counted likewise. A percentage is null where the mean size is within the margin. Agreement between methods doesn't show that they're right.", "quantities": [{"quantity": "O 1s binding energy from the clean face's vacuum level, in eV", "methods_and_checks": ["Plane-wave PAW DFT in VASP 6.6.1, as the difference of total energies with and without a core hole, corrected on a surface for the hole's periodic images. Each functional takes the same structure, which r²SCAN+rVV10 in our DFT code relaxed, mostly from a learned potential's proposal. Each element's binding energies are tied to one measured line, so the functionals' agreement on their size shows little, and it's their changes between members that test them. The runs have a frozen core, and on our test molecules r²SCAN's 2p shifts of Al, Si, P and S were on average 6 to 7% larger than all-electron PySCF's, by up to 0.6 eV, and some metals' were off by as large a share or more. A small shift whose initial- and final-state parts nearly cancel can be off by a larger one. A member with unlike atoms of an element gives the sort that its note names. Unless the quantity names an element, that atom can be of another element from one member to the next, as the one that binds comes first. Outside metals each face has its own zero, its vacuum level, so a change of binding energy between faces includes that of their potentials, and spectra wouldn't show it as it stands. Members can differ in their site and coverage, and their own records have the known errors."], "members": [{"member": "bare monoclinic HfO₂(-111)", "note": "1s of O in C5H7O2, bonded to C, and to Hf of the surface; its sort is unchecked against measurements", "r²SCAN": 536.79, "HSE06": 536.74, "PBEsol": 536.88}, {"member": "hydroxylated monoclinic HfO₂(-111), with 2.3 terminal OH and 2.3 bridging OH per nm²", "note": "1s of O in C5H7O2, bonded to C, and to Hf of the surface; its sort is unchecked against measurements", "r²SCAN": 536.76, "HSE06": 536.7, "PBEsol": 536.81}, {"member": "hydroxylated monoclinic HfO₂(-111), with 2.3 terminal OH, 2.3 bridging OH and 2.3 H₂O per nm²", "note": "1s of O in C5H7O2, bonded to C, and to Hf of the surface; its sort is unchecked against measurements", "r²SCAN": 536.39, "HSE06": 536.33, "PBEsol": 536.45}], "agreement": {"margin": 0.1, "all methods": {"on_each_member's_sign": {"agree": 3, "disagree": 0}, "on_each_pair's_order": {"agree": 2, "disagree": 0, "too_close_to_tell": 1}}, "HSE06 against r²SCAN": {"on_each_member's_sign": {"agree": 3, "disagree": 0}, "on_each_pair's_order": {"agree": 2, "disagree": 0, "too_close_to_tell": 1}, "mean_difference": -0.0567, "mean_absolute_difference_as_percent_of_the_mean_size": 0.0, "mean_absolute_difference_in_changes_between_members_as_percent_of_their_mean_size": 2.5}, "PBEsol against r²SCAN": {"on_each_member's_sign": {"agree": 3, "disagree": 0}, "on_each_pair's_order": {"agree": 2, "disagree": 0, "too_close_to_tell": 1}, "mean_difference": 0.0667, "mean_absolute_difference_as_percent_of_the_mean_size": 0.0, "mean_absolute_difference_in_changes_between_members_as_percent_of_their_mean_size": 10.0}}}, {"quantity": "shift from free Hacac's O bonded to C, in eV", "methods_and_checks": ["Plane-wave PAW DFT in VASP 6.6.1, as the difference of total energies with and without a core hole, corrected on a surface for the hole's periodic images. Each functional takes the same structure, which r²SCAN+rVV10 in our DFT code relaxed, mostly from a learned potential's proposal. Each element's binding energies are tied to one measured line, so the functionals' agreement on their size shows little, and it's their changes between members that test them. The runs have a frozen core, and on our test molecules r²SCAN's 2p shifts of Al, Si, P and S were on average 6 to 7% larger than all-electron PySCF's, by up to 0.6 eV, and some metals' were off by as large a share or more. A small shift whose initial- and final-state parts nearly cancel can be off by a larger one. A member with unlike atoms of an element gives the sort that its note names. Unless the quantity names an element, that atom can be of another element from one member to the next, as the one that binds comes first. Outside metals each face has its own zero, its vacuum level, so a change of binding energy between faces includes that of their potentials, and spectra wouldn't show it as it stands. Members can differ in their site and coverage, and their own records have the known errors."], "members": [{"member": "bare monoclinic HfO₂(-111)", "note": "1s of O in C5H7O2, bonded to C, and to Hf of the surface; counted from free Hacac's O bonded to C; its sort is unchecked against measurements", "r²SCAN": -0.42, "HSE06": -0.44, "PBEsol": -0.45}, {"member": "hydroxylated monoclinic HfO₂(-111), with 2.3 terminal OH and 2.3 bridging OH per nm²", "note": "1s of O in C5H7O2, bonded to C, and to Hf of the surface; counted from free Hacac's O bonded to C; its sort is unchecked against measurements", "r²SCAN": -0.46, "HSE06": -0.49, "PBEsol": -0.52}, {"member": "hydroxylated monoclinic HfO₂(-111), with 2.3 terminal OH, 2.3 bridging OH and 2.3 H₂O per nm²", "note": "1s of O in C5H7O2, bonded to C, and to Hf of the surface; counted from free Hacac's O bonded to C; its sort is unchecked against measurements", "r²SCAN": -0.83, "HSE06": -0.86, "PBEsol": -0.88}], "agreement": {"margin": 0.1, "all methods": {"on_each_member's_sign": {"agree": 3, "disagree": 0}, "on_each_pair's_order": {"agree": 2, "disagree": 0, "too_close_to_tell": 1}}, "HSE06 against r²SCAN": {"on_each_member's_sign": {"agree": 3, "disagree": 0}, "on_each_pair's_order": {"agree": 2, "disagree": 0, "too_close_to_tell": 1}, "mean_difference": -0.0267, "mean_absolute_difference_as_percent_of_the_mean_size": 4.7, "mean_absolute_difference_in_changes_between_members_as_percent_of_their_mean_size": 2.4}, "PBEsol against r²SCAN": {"on_each_member's_sign": {"agree": 3, "disagree": 0}, "on_each_pair's_order": {"agree": 2, "disagree": 0, "too_close_to_tell": 1}, "mean_difference": -0.0467, "mean_absolute_difference_as_percent_of_the_mean_size": 8.2, "mean_absolute_difference_in_changes_between_members_as_percent_of_their_mean_size": 7.3}}}, {"quantity": "C 1s binding energy from the clean face's vacuum level, in eV", "methods_and_checks": ["Plane-wave PAW DFT in VASP 6.6.1, as the difference of total energies with and without a core hole, corrected on a surface for the hole's periodic images. Each functional takes the same structure, which r²SCAN+rVV10 in our DFT code relaxed, mostly from a learned potential's proposal. Each element's binding energies are tied to one measured line, so the functionals' agreement on their size shows little, and it's their changes between members that test them. The runs have a frozen core, and on our test molecules r²SCAN's 2p shifts of Al, Si, P and S were on average 6 to 7% larger than all-electron PySCF's, by up to 0.6 eV, and some metals' were off by as large a share or more. A small shift whose initial- and final-state parts nearly cancel can be off by a larger one. A member with unlike atoms of an element gives the sort that its note names. Unless the quantity names an element, that atom can be of another element from one member to the next, as the one that binds comes first. Outside metals each face has its own zero, its vacuum level, so a change of binding energy between faces includes that of their potentials, and spectra wouldn't show it as it stands. Members can differ in their site and coverage, and their own records have the known errors."], "members": [{"member": "bare monoclinic HfO₂(-111)", "note": "1s of C in C5H7O2, bonded to O and 2 C; its own record has a doubt; its sort is unchecked against measurements. Its energy was slow to settle, probably as electrons drifted into a level that the hole pulls down, so every functional's value may include some or all of that transfer.", "HSE06": 292.52, "PBEsol": 292.27}, {"member": "hydroxylated monoclinic HfO₂(-111), with 2.3 terminal OH and 2.3 bridging OH per nm²", "note": "1s of C in C5H7O2, bonded to O and 2 C; its own record has a doubt; its sort is unchecked against measurements. Its energy was slow to settle, probably as electrons drifted into a level that the hole pulls down, so every functional's value may include some or all of that transfer.", "HSE06": 292.46, "PBEsol": 292.17}, {"member": "hydroxylated monoclinic HfO₂(-111), with 2.3 terminal OH, 2.3 bridging OH and 2.3 H₂O per nm²", "note": "1s of C in C5H7O2, bonded to O and 2 C; its sort is unchecked against measurements", "r²SCAN": 291.84, "HSE06": 292.05, "PBEsol": 291.78}]}, {"quantity": "shift from free Hacac's C bonded to O and 2 C, in eV", "methods_and_checks": ["Plane-wave PAW DFT in VASP 6.6.1, as the difference of total energies with and without a core hole, corrected on a surface for the hole's periodic images. Each functional takes the same structure, which r²SCAN+rVV10 in our DFT code relaxed, mostly from a learned potential's proposal. Each element's binding energies are tied to one measured line, so the functionals' agreement on their size shows little, and it's their changes between members that test them. The runs have a frozen core, and on our test molecules r²SCAN's 2p shifts of Al, Si, P and S were on average 6 to 7% larger than all-electron PySCF's, by up to 0.6 eV, and some metals' were off by as large a share or more. A small shift whose initial- and final-state parts nearly cancel can be off by a larger one. A member with unlike atoms of an element gives the sort that its note names. Unless the quantity names an element, that atom can be of another element from one member to the next, as the one that binds comes first. Outside metals each face has its own zero, its vacuum level, so a change of binding energy between faces includes that of their potentials, and spectra wouldn't show it as it stands. Members can differ in their site and coverage, and their own records have the known errors."], "members": [{"member": "bare monoclinic HfO₂(-111)", "note": "1s of C in C5H7O2, bonded to O and 2 C; counted from free Hacac's C bonded to O and 2 C (the mean of 2 such atoms, at 292.87 eV in r²SCAN); its own record has a doubt; its sort is unchecked against measurements. Its energy was slow to settle, probably as electrons drifted into a level that the hole pulls down, so every functional's value may include some or all of that transfer.", "HSE06": -0.52, "PBEsol": -0.58}, {"member": "hydroxylated monoclinic HfO₂(-111), with 2.3 terminal OH and 2.3 bridging OH per nm²", "note": "1s of C in C5H7O2, bonded to O and 2 C; counted from free Hacac's C bonded to O and 2 C (the mean of 2 such atoms, at 292.87 eV in r²SCAN); its own record has a doubt; its sort is unchecked against measurements. Its energy was slow to settle, probably as electrons drifted into a level that the hole pulls down, so every functional's value may include some or all of that transfer.", "HSE06": -0.59, "PBEsol": -0.68}, {"member": "hydroxylated monoclinic HfO₂(-111), with 2.3 terminal OH, 2.3 bridging OH and 2.3 H₂O per nm²", "note": "1s of C in C5H7O2, bonded to O and 2 C; counted from free Hacac's C bonded to O and 2 C (the mean of 2 such atoms, at 292.87 eV in r²SCAN); its sort is unchecked against measurements", "r²SCAN": -1.03, "HSE06": -0.99, "PBEsol": -1.07}]}, {"quantity": "shift from free Hacac's C bonded to 3 H and C, in eV", "methods_and_checks": ["Plane-wave PAW DFT in VASP 6.6.1, as the difference of total energies with and without a core hole, corrected on a surface for the hole's periodic images. Each functional takes the same structure, which r²SCAN+rVV10 in our DFT code relaxed, mostly from a learned potential's proposal. Each element's binding energies are tied to one measured line, so the functionals' agreement on their size shows little, and it's their changes between members that test them. The runs have a frozen core, and on our test molecules r²SCAN's 2p shifts of Al, Si, P and S were on average 6 to 7% larger than all-electron PySCF's, by up to 0.6 eV, and some metals' were off by as large a share or more. A small shift whose initial- and final-state parts nearly cancel can be off by a larger one. A member with unlike atoms of an element gives the sort that its note names. Unless the quantity names an element, that atom can be of another element from one member to the next, as the one that binds comes first. Outside metals each face has its own zero, its vacuum level, so a change of binding energy between faces includes that of their potentials, and spectra wouldn't show it as it stands. Members can differ in their site and coverage, and their own records have the known errors."], "members": [{"member": "bare monoclinic HfO₂(-111)", "note": "1s of C in C5H7O2, bonded to 3 H and C; counted from free Hacac's C bonded to 3 H and C (the mean of 2 such atoms, at 291.05 eV in r²SCAN, which lie from 290.88 to 291.21); its sort is unchecked against measurements", "r²SCAN": -0.79, "HSE06": -0.79, "PBEsol": -0.82}, {"member": "hydroxylated monoclinic HfO₂(-111), with 2.3 terminal OH and 2.3 bridging OH per nm²", "note": "1s of C in C5H7O2, bonded to 3 H and C; counted from free Hacac's C bonded to 3 H and C (the mean of 2 such atoms, at 291.05 eV in r²SCAN, which lie from 290.88 to 291.21); its sort is unchecked against measurements", "r²SCAN": -0.68, "HSE06": -0.67, "PBEsol": -0.72}, {"member": "hydroxylated monoclinic HfO₂(-111), with 2.3 terminal OH, 2.3 bridging OH and 2.3 H₂O per nm²", "note": "1s of C in C5H7O2, bonded to 3 H and C; the mean of 1 at -1.49 and 1 at -0.71 in r²SCAN; counted from free Hacac's C bonded to 3 H and C (the mean of 2 such atoms, at 291.05 eV in r²SCAN, which lie from 290.88 to 291.21); its sort is unchecked against measurements", "r²SCAN": -1.1, "HSE06": -1.08, "PBEsol": -1.13}], "agreement": {"margin": 0.1, "all methods": {"on_each_member's_sign": {"agree": 3, "disagree": 0}, "on_each_pair's_order": {"agree": 2, "disagree": 0, "too_close_to_tell": 1}}, "HSE06 against r²SCAN": {"on_each_member's_sign": {"agree": 3, "disagree": 0}, "on_each_pair's_order": {"agree": 3, "disagree": 0}, "mean_difference": 0.01, "mean_absolute_difference_as_percent_of_the_mean_size": 1.2, "mean_absolute_difference_in_changes_between_members_as_percent_of_their_mean_size": 4.8}, "PBEsol against r²SCAN": {"on_each_member's_sign": {"agree": 3, "disagree": 0}, "on_each_pair's_order": {"agree": 2, "disagree": 0, "too_close_to_tell": 1}, "mean_difference": -0.0333, "mean_absolute_difference_as_percent_of_the_mean_size": 3.9, "mean_absolute_difference_in_changes_between_members_as_percent_of_their_mean_size": 2.4}}}, {"quantity": "shift from free Hacac's C bonded to H and 2 C, in eV", "methods_and_checks": ["Plane-wave PAW DFT in VASP 6.6.1, as the difference of total energies with and without a core hole, corrected on a surface for the hole's periodic images. Each functional takes the same structure, which r²SCAN+rVV10 in our DFT code relaxed, mostly from a learned potential's proposal. Each element's binding energies are tied to one measured line, so the functionals' agreement on their size shows little, and it's their changes between members that test them. The runs have a frozen core, and on our test molecules r²SCAN's 2p shifts of Al, Si, P and S were on average 6 to 7% larger than all-electron PySCF's, by up to 0.6 eV, and some metals' were off by as large a share or more. A small shift whose initial- and final-state parts nearly cancel can be off by a larger one. A member with unlike atoms of an element gives the sort that its note names. Unless the quantity names an element, that atom can be of another element from one member to the next, as the one that binds comes first. Outside metals each face has its own zero, its vacuum level, so a change of binding energy between faces includes that of their potentials, and spectra wouldn't show it as it stands. Members can differ in their site and coverage, and their own records have the known errors."], "members": [{"member": "bare monoclinic HfO₂(-111)", "note": "1s of C in C5H7O2, bonded to H and 2 C; counted from free Hacac's C bonded to H and 2 C; its sort is unchecked against measurements", "r²SCAN": -0.59, "HSE06": -0.6, "PBEsol": -0.6}, {"member": "hydroxylated monoclinic HfO₂(-111), with 2.3 terminal OH and 2.3 bridging OH per nm²", "note": "1s of C in C5H7O2, bonded to H and 2 C; counted from free Hacac's C bonded to H and 2 C; its sort is unchecked against measurements", "PBEsol": -0.66}, {"member": "hydroxylated monoclinic HfO₂(-111), with 2.3 terminal OH, 2.3 bridging OH and 2.3 H₂O per nm²", "note": "1s of C in C5H7O2, bonded to H and 2 C; counted from free Hacac's C bonded to H and 2 C; its sort is unchecked against measurements", "r²SCAN": -1.13, "HSE06": -1.13, "PBEsol": -1.15}]}, {"quantity": "shift from the substrate's own line, of a surface atom that the species has changed, in eV", "methods_and_checks": ["Plane-wave PAW DFT in VASP 6.6.1, as the difference of total energies with and without a core hole, corrected on a surface for the hole's periodic images. Each functional takes the same structure, which r²SCAN+rVV10 in our DFT code relaxed, mostly from a learned potential's proposal. Each element's binding energies are tied to one measured line, so the functionals' agreement on their size shows little, and it's their changes between members that test them. The runs have a frozen core, and on our test molecules r²SCAN's 2p shifts of Al, Si, P and S were on average 6 to 7% larger than all-electron PySCF's, by up to 0.6 eV, and some metals' were off by as large a share or more. A small shift whose initial- and final-state parts nearly cancel can be off by a larger one. A member with unlike atoms of an element gives the sort that its note names. Unless the quantity names an element, that atom can be of another element from one member to the next, as the one that binds comes first. Outside metals each face has its own zero, its vacuum level, so a change of binding energy between faces includes that of their potentials, and spectra wouldn't show it as it stands. Members can differ in their site and coverage, and their own records have the known errors."], "members": [{"member": "bare monoclinic HfO₂(-111)", "note": "4f7/2 of surface Hf bonded to 6 O, and to O of the species; its sort is unchecked against measurements", "r²SCAN": 0.09, "HSE06": 0.11, "PBEsol": 0.08}, {"member": "hydroxylated monoclinic HfO₂(-111), with 2.3 terminal OH and 2.3 bridging OH per nm²", "note": "4f7/2 of surface Hf bonded to 6 O, and to O of the species; its sort is unchecked against measurements", "r²SCAN": 0.12, "HSE06": 0.13, "PBEsol": 0.12}, {"member": "hydroxylated monoclinic HfO₂(-111), with 2.3 terminal OH, 2.3 bridging OH and 2.3 H₂O per nm²", "note": "4f7/2 of surface Hf bonded to 6 O, and to O of the species; its sort is unchecked against measurements", "r²SCAN": 0.29, "HSE06": 0.32, "PBEsol": 0.27}], "agreement": {"margin": 0.1, "all methods": {"on_each_member's_sign": {"agree": 2, "disagree": 0, "too_close_to_tell": 1}, "on_each_pair's_order": {"agree": 2, "disagree": 0, "too_close_to_tell": 1}}, "HSE06 against r²SCAN": {"on_each_member's_sign": {"agree": 2, "disagree": 0, "too_close_to_tell": 1}, "on_each_pair's_order": {"agree": 2, "disagree": 0, "too_close_to_tell": 1}, "mean_difference": 0.02, "mean_absolute_difference_as_percent_of_the_mean_size": 12.0, "mean_absolute_difference_in_changes_between_members_as_percent_of_their_mean_size": 10.0}, "PBEsol against r²SCAN": {"on_each_member's_sign": {"agree": 2, "disagree": 0, "too_close_to_tell": 1}, "on_each_pair's_order": {"agree": 2, "disagree": 0, "too_close_to_tell": 1}, "mean_difference": -0.01, "mean_absolute_difference_as_percent_of_the_mean_size": 6.0, "mean_absolute_difference_in_changes_between_members_as_percent_of_their_mean_size": 10.0}}}]}